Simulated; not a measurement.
{"material": "amorphous Sn₇₅Zn₁₈Ga₇ oxide", "family": "amorphous oxide semiconductors", "design": {"base": "Sn", "second": "Ga", "second_percent": 7, "third": "Zn", "third_percent": 18, "fourth": null, "fourth_percent": 0}, "nominal_atomic_percent": {"Ga": 2.51, "O": 64.09, "Sn": 26.93, "Zn": 6.46}, "method": "One cell of this glass, which learned potentials quenched from the melt and DFT then relaxed. One cell's values scatter about the glass's. Springs kept the hot anions from pairing. So fast a quench leaves more disorder than a real glass has, and the composition may really crystallise or unmix. VASP then calculated the cells in r²SCAN+rVV10 at one k-point, without spin. A cell counts as relaxed if no force is over 0.15 eV/Å. A learned potential proposes how the ions follow a strain or a field, and directions in which it slides are pinned. That can leave one cell's modulus a fifth too high. The moduli are Voigt's averages, an upper bound. Neighbours are counted within 1.32 times the cation's usual distance to its three nearest anions, and their means are over the cations. The mean bond length averages each kind of bond's median. The formation energy is from the elements' crystals and molecules, whose runs had their own cutoff and k-meshes, with no correction. The electrons' responses are plain r²SCAN's. The spectrum is of independent electrons on a finer mesh, with the empty bands raised by HSE06's shift. Tauc's line is fitted where α is 30,000 to 200,000 per cm, and no gap is given where it ends well below the cells' lowest transitions. The index is at 633 nm, from ε∞ in a finite field, with that spectrum's dispersion.", "check_against_measurements": {"summary": "Against measurements on dense films and bulk glasses of oxides and oxynitrides, this method's mean error, and its root-mean-square error in a change, were: density 1% low and 5% (45 cases); Young's modulus 18% low and 21% (29 cases); index 1% high and 3% (34 cases); dielectric constant κ 3% low and 37% (76 cases); Tauc gap 13% low and 23% (31 cases, and 1 with no value). Over amorphous materials of all sorts, they were 1% high and 2% for 50 bond lengths, and 1% high and 13% for 53 coordination numbers. No formation energy or thermal conductivity was compared.", "properties": {"density": {"bar": "met", "least_change_taken_as_resolved": "12%"}, "Young's modulus": {"bar": "missed, with an error in a change of 21% (23% among films), against a bar of 11% and 64% for predicting no change", "least_change_taken_as_resolved": "26%"}, "refractive index": {"bar": "missed, with an error in a change of 4.1% among films, against a bar of 3.5% and 19% for predicting no change", "least_change_taken_as_resolved": "7%"}, "dielectric constant κ": {"bar": "missed, with an error in a change of 37% (45% among films), against a bar of 15% and 90% for predicting no change", "least_change_taken_as_resolved": "57%"}, "mean bond length": {"bar": "missed, with an error in a change of 2.7% among films, against a bar of 2% and 22% for predicting no change", "least_change_taken_as_resolved": "4%"}, "mean coordination number": {"bar": "missed, with an error in a change of 13% (15% among films), against a bar of 10% and 69% for predicting no change", "least_change_taken_as_resolved": "17%"}}}, "atoms_in_the_cell": {"Ga": 2, "O": 63, "Sn": 27, "Zn": 6}, "density_g_per_cm3": 6.495, "youngs_modulus_gpa": 142.458, "mean_coordination": 5.771, "mean_bond_length_angstrom": 2.061, "formation_energy_ev_per_atom": -1.732, "bulk_modulus_gpa": 126.192, "shear_modulus_gpa": 54.297, "failures": [], "structure_from_the_learned_potential": {"cubic_cell_side_angstrom": 10.678, "positions_angstrom": {"Ga": [[7.938, 9.353, 6.937], [0.556, 6.897, 3.257]], "O": [[3.817, 8.008, 6.001], [1.329, 8.025, 8.682], [2.182, 3.855, 8.71], [0.405, 4.369, 5.164], [7.046, 1.75, 1.511], [3.595, 8.65, 3.38], [7.255, 5.263, 5.226], [4.646, 9.942, 8.263], [9.575, 6.274, 3.954], [9.214, 5.783, 6.891], [2.156, 10.492, 9.042], [1.188, 10.61, 1.637], [9.237, 0.052, 6.252], [8.688, 8.282, 2.109], [6.115, 7.354, 0.36], [4.24, 6.308, 1.703], [1.511, 0.976, 4.208], [7.231, 5.807, 2.441], [10.259, 0.959, 8.7], [7.501, 0.173, 8.214], [9.473, 8.606, 7.725], [10.037, 6.219, 9.376], [5.597, 1.853, 9.35], [10.296, 2.14, 2.03], [6.79, 7.996, 8.016], [10.092, 3.933, 0.047], [7.844, 7.92, 5.598], [1.222, 9.742, 6.707], [2.158, 6.127, 3.896], [4.647, 5.303, 7.258], [1.973, 3.836, 1.944], [3.952, 7.531, 8.705], [6.817, 2.441, 7.004], [3.597, 2.474, 3.631], [1.019, 8.054, 1.78], [6.01, 7.997, 3.59], [8.651, 3.815, 3.228], [6.359, 9.896, 0.056], [3.891, 8.941, 0.312], [4.187, 2.234, 7.285], [3.92, 0.157, 5.79], [7.125, 4.912, 8.238], [8.99, 2.489, 5.355], [10.378, 8.966, 10.457], [9.975, 3.464, 7.779], [5.162, 3.852, 2.018], [0.497, 8.731, 4.102], [10.641, 5.939, 1.59], [1.419, 2.056, 10.6], [1.879, 5.998, 7.138], [3.525, 1.257, 1.368], [9.38, 0.033, 3.482], [4.781, 4.688, 9.823], [2.133, 5.898, 10.458], [4.676, 5.313, 4.309], [5.414, 10.417, 2.953], [8.353, 2.445, 9.479], [8.99, 0.329, 0.467], [2.839, 3.958, 5.744], [7.675, 4.803, 0.135], [6.506, 2.271, 3.968], [6.417, 10.127, 5.949], [1.466, 1.903, 6.822]], "Sn": [[3.002, 1.94, 5.487], [9.986, 9.673, 1.685], [4.943, 9.428, 4.709], [8.917, 4.579, 9.128], [4.942, 8.356, 1.875], [0.168, 9.748, 8.597], [1.714, 1.845, 2.253], [5.831, 5.394, 0.796], [0.619, 7.175, 10.656], [2.934, 9.003, 7.621], [8.429, 1.814, 3.326], [8.787, 1.752, 7.335], [5.537, 3.591, 8.197], [3.421, 4.829, 2.832], [10.102, 1.888, 10.608], [7.891, 7.372, 3.651], [5.502, 8.574, 9.534], [5.612, 0.749, 7.313], [9.18, 4.554, 5.155], [7.141, 0.938, 10.3], [1.16, 3.933, 6.91], [8.986, 4.938, 1.655], [3.246, 5.674, 8.811], [3.361, 5.975, 5.649], [7.27, 6.427, 6.887], [0.133, 10.409, 5.087], [5.198, 1.694, 2.47]], "Zn": [[10.593, 6.981, 7.58], [6.274, 4.242, 3.874], [2.891, 10.559, 0.179], [1.997, 9.361, 2.897], [2.206, 1.762, 8.679], [1.449, 4.091, 0.046]]}}, "structure_relaxed_by_dft": {"cubic_cell_side_angstrom": 10.665, "positions_angstrom": {"Ga": [[7.933, 9.335, 6.926], [0.555, 6.894, 3.26]], "O": [[3.83, 8.002, 6.003], [1.345, 8.015, 8.685], [2.189, 3.859, 8.692], [0.41, 4.353, 5.143], [7.046, 1.758, 1.51], [3.573, 8.618, 3.398], [7.242, 5.25, 5.222], [4.651, 9.934, 8.255], [9.566, 6.28, 3.981], [9.18, 5.771, 6.903], [2.165, 10.484, 9.032], [1.175, 10.595, 1.623], [9.228, 0.055, 6.237], [8.669, 8.274, 2.112], [6.106, 7.335, 0.371], [4.212, 6.277, 1.7], [1.515, 0.986, 4.194], [7.226, 5.796, 2.432], [10.253, 0.961, 8.678], [7.497, 0.178, 8.197], [9.487, 8.592, 7.694], [10.022, 6.221, 9.366], [5.587, 1.863, 9.348], [10.267, 2.138, 2.02], [6.794, 7.985, 8.023], [10.088, 3.928, 0.035], [7.811, 7.901, 5.594], [1.241, 9.735, 6.694], [2.158, 6.116, 3.894], [4.651, 5.305, 7.24], [1.954, 3.829, 1.95], [3.963, 7.526, 8.7], [6.796, 2.447, 6.985], [3.619, 2.502, 3.642], [1.028, 8.049, 1.773], [5.992, 7.969, 3.594], [8.652, 3.811, 3.226], [6.361, 9.895, 0.053], [3.888, 8.927, 0.323], [4.161, 2.226, 7.296], [3.918, 0.166, 5.775], [7.105, 4.905, 8.237], [8.983, 2.486, 5.351], [10.342, 8.955, 10.435], [9.963, 3.464, 7.763], [5.156, 3.832, 2.004], [0.5, 8.72, 4.104], [10.605, 5.945, 1.593], [1.424, 2.048, 10.582], [1.865, 6.008, 7.122], [3.514, 1.258, 1.378], [9.379, 0.029, 3.473], [4.763, 4.681, 9.817], [2.131, 5.898, 10.448], [4.682, 5.312, 4.305], [5.395, 10.404, 2.957], [8.342, 2.449, 9.452], [8.979, 0.335, 0.451], [2.84, 3.963, 5.739], [7.66, 4.78, 0.124], [6.505, 2.245, 3.975], [6.41, 10.113, 5.936], [1.456, 1.903, 6.796]], "Sn": [[2.999, 1.947, 5.477], [9.958, 9.664, 1.67], [4.936, 9.414, 4.701], [8.907, 4.584, 9.104], [4.899, 8.291, 1.891], [0.179, 9.739, 8.585], [1.695, 1.842, 2.231], [5.824, 5.376, 0.796], [0.616, 7.172, 10.643], [2.941, 8.996, 7.621], [8.428, 1.811, 3.323], [8.773, 1.751, 7.322], [5.517, 3.587, 8.193], [3.418, 4.793, 2.845], [10.094, 1.889, 10.575], [7.875, 7.352, 3.646], [5.507, 8.567, 9.537], [5.606, 0.749, 7.299], [9.17, 4.554, 5.154], [7.136, 0.948, 10.285], [1.155, 3.933, 6.898], [8.969, 4.917, 1.639], [3.241, 5.679, 8.801], [3.357, 5.982, 5.636], [7.226, 6.411, 6.878], [0.143, 10.4, 5.084], [5.195, 1.688, 2.47]], "Zn": [[10.596, 6.966, 7.553], [6.264, 4.213, 3.893], [2.873, 10.535, 0.192], [1.998, 9.361, 2.891], [2.239, 1.766, 8.652], [1.463, 4.086, 0.039]]}}, "run_times": ["melt and quench on the learned potential PET-MAD-S 1.6 (with VASP's single points, to correct its pressure), 6 runs (98 to 100 atoms): 2,633 to 5,066 s each on 16 vCPUs (AMD EPYC, Intel Xeon).", "r²SCAN+rVV10 relaxation in VASP, 6 runs (98 to 100 atoms): 863 to 3,009 s each on 16 vCPUs (AMD EPYC).", "r²SCAN response to a field in VASP, 4 runs (98 to 100 atoms): 1,821 to 2,650 s each on 16 vCPUs (AMD EPYC, Intel Xeon).", "r²SCAN+rVV10 force constants in VASP, 4 runs (98 to 100 atoms): 1,849 to 2,650 s each on 16 vCPUs (AMD EPYC).", "r²SCAN+rVV10 elastic constants in VASP, 6 runs (98 to 100 atoms): 2,752 to 4,644 s each on 16 vCPUs (AMD EPYC, Intel Xeon).", "HSE06 levels in VASP, 4 runs (98 to 100 atoms): 228 to 629 s each on 16 vCPUs (AMD EPYC, Intel Xeon).", "r²SCAN optical spectrum in VASP, 4 runs (98 to 100 atoms): 2,145 to 2,624 s each on 16 vCPUs (AMD EPYC)."]}